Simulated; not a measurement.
{"formula": "As2SeS2", "space_group": "R-3m", "property": "effective masses", "method": {"name": "r²SCAN+rVV10 without spin–orbit coupling or phonons, as the bare bands' conductivity masses, averaged over each edge's carriers at 300 K", "program": "The DFT code and BoltzTraP2 26.3.1", "known_error": "In our tests against HSE06 with spin–orbit coupling, r²SCAN's mean masses were 8% off for the electrons of 12 semiconductors and 13% off for the holes of nine, which were mostly too light."}, "notes": ["A carrier's mass is the harmonic mean over directions.", "The distance to the next band is the least at one k-point, among the states within 0.1 eV of the edge.", "Coordinates of k are in the reciprocal axes of the conventional cell."], "caution": "The crystal's structure or ground state is in some doubt; see the notes after the results.", "values": {"electron_mass_mₑ": 0.24, "electron_masses_by_direction_mₑ": {"in the ab plane": 0.16, "along c": 2.0}, "electron_density_of_states_mass_mₑ": 0.69, "effective_density_of_conduction_states_at_300_K_per_cm3": 1.4e+19, "conduction_bottom_at": "Γ", "distance_to_the_next_conduction_band_eV": 0.19, "hole_mass_mₑ": 0.56, "hole_masses_by_direction_mₑ": {"in the ab plane": 0.59, "along c": 0.52}, "hole_density_of_states_mass_mₑ": 2.4, "effective_density_of_valence_states_at_300_K_per_cm3": 9.5e+19, "valence_top_at": "near k = (0.2, 0, 1.26)", "distance_to_the_next_valence_band_eV": 0.28}, "structure": {"cell": {"a": 3.665, "c": 27.463}, "sites": [["As", "6c", 0, 0, 0.3988], ["Se", "3a", 0, 0, 0], ["S", "6c", 0, 0, 0.2194]], "relaxed_in": "r²SCAN+rVV10", "starting_structure": "a calculated one from the Alexandria database"}, "ground_state": {"method": "r²SCAN+rVV10", "program": "dft", "energy_above_hull_meV_per_atom": 119, "magnetic_order": "none"}, "notes_on_the_results": {"notes": ["The remaining notes are on the crystal's structure and ground state.", "The crystal lies 119 meV per atom above another structure of this formula, one from our own calculations in space group P2_1/c.", "At its size, the gap in r²SCAN+rVV10 is typically 20 to 40% too narrow, by our tests, and can be under half the real one."]}, "run_times": {"this_property": ["r²SCAN+rVV10 single point with band energies, 3 runs (5 atoms, 338 k-points): from 8 s (bands at 66 k-points) to 10 s (bands at 63 k-points) on 4 vCPUs (AMD EPYC), summing to 26 s.", "r²SCAN+rVV10 single point with band energies, 4 runs (5 atoms, 338 k-points): from 6 s (bands at 255 k-points) to 11 s (bands at 291 k-points) on 16 vCPUs (AMD EPYC), summing to 36 s.", "BoltzTraP2, band interpolation and Boltzmann transport (5 atoms, 5 bands, 639 irreducible k-points): 44 s on 4 vCPUs (AMD EPYC).", "Together these used 14 vCPU-minutes."]}}